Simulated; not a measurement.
{"formula": "CoP2O7", "space_group": "P2_1", "property": "dielectric response", "method": {"name": "PBEsol+U (U = 3.32 eV on Co) perturbation theory, at 0 K, in its magnetic order", "program": "dft", "known_error": "In our tests of PBEsol on magnetic insulators, nearly all with a U, the electronic permittivity was typically 17% above the measured one (17 crystals, whose mean errors ran from 5 to 40%), and the static one typically 15% off, mostly too high, and at worst by about 43% (19, many measured at room temperature)."}, "notes": ["The remaining notes are on the crystal's structure and ground state.", "In our tests on oxides, the gap in r²SCAN with a U missed measured ones by 0.5 eV on average, and was about as often too wide as too narrow.", "r²SCAN+U can choose the wrong magnetic order, or give one to a crystal that really has none."], "caution": "Some of these results are doubtful; see the notes after them.", "values": {"static_permittivity": null, "electronic_permittivity": null, "ionic_permittivity": null, "refractive_index": null, "principal_refractive_indices": null, "birefringence": null, "reflectance_below_the_gap": null, "electronic_polarisability_Å3_per_formula_unit": null, "static_permittivity_tensor": null, "electronic_permittivity_tensor": null, "born_charges_e": null, "infrared_active_frequencies_cm-1": null, "permittivity_that_each_adds": null, "other_optical_frequencies_cm-1": null, "highest_polar_longitudinal_frequency_cm-1": null}, "structure": {"cell": {"a": 4.92, "b": 8.197, "c": 6.795, "beta": 105.22}, "sites": [["Co", "2a", 0.2171, 0, 0.2252], ["P", "2a", 0.25, 0.7365, 0.6111], ["P", "2a", 0.3701, 0.3145, 0.9999], ["O", "2a", 0.0117, 0.67, 0.6921], ["O", "2a", 0.1309, 0.4367, 0.9707], ["O", "2a", 0.139, 0.837, 0.4238], ["O", "2a", 0.282, 0.139, 0.0019], ["O", "2a", 0.43, 0.8578, 0.7802], ["O", "2a", 0.4394, 0.5947, 0.5845], ["O", "2a", 0.4676, 0.8396, 0.1605]], "relaxed_in": "r²SCAN+U (U = 2.3 eV on Co)", "starting_structure": "a calculated one from the Alexandria database"}, "ground_state": {"method": "r²SCAN+U", "program": "dft", "energy_above_hull_meV_per_atom": 130, "magnetic_order": "antiferromagnetic", "kind_of_order_is_decided_in_this_method": false}, "notes_on_the_results": {"notes": ["In r²SCAN+U the gap is under 0.3 eV, so the crystal was relaxed again in PBEsol+U, with a U of 3.32 eV on Co. These results are for that crystal, and the structure that is given is the one from which it began. The new cell is 0.6% smaller, and its gap on the k-mesh is 0.06 eV.", "The numbers that follow are only as calculated, and are too unsure to count as results. In PBEsol+U the gap is only 0.05 eV, under our limit of 0.1 eV, below which the response to a field may not be converged.", "The k-mesh may be coarse for the vibrations. It wasn't refined further, since a small error in their forces would change the static permittivity by under 4%.", "Electronic permittivity ε∞, with the ions held: 50.58 along b, and from 13.59 to 31.42 in the plane of a and c, with a mean of 31.87. Well below the gap and above the vibrations, the mean gives a refractive index of 5.645, and the birefringence is 3.426. The least direct gap is only 0.07 eV in PBEsol+U, whose gaps are usually too narrow, so the electronic permittivity and the figures that grow with it may be too large. In our tests r²SCAN's ε∞ was 7% above measurement in GaAs, but 29% in Cu₂O, whose band edge has d states.", "Born charges in e, as means over directions, with their range over an element's sites: Co +3.26, P +1.77 to +4.77, O −3.45 to −0.15.", "Static permittivity, with the ions free and the cell held: 88.5 along b, and from 20.5 to 46.1 in the plane of a and c, with a mean of 51.7. Of the 19.8 that the ions add to the mean permittivity, 3.04 comes from the vibration at 162 cm⁻¹ (kinetic energy 55% Co and 36% O) and 2.42 from that at 114 cm⁻¹ (76% O and 18% P). The lowest vibration that adds 0.1 or more is at 57 cm⁻¹ (67% O and 27% P), and adds 0.36. The polar vibrations' mean frequency, weighted by what each adds and taken over inverse squares, is 156 cm⁻¹.", "Optical vibrations at Γ, without the longitudinal shift, run from 57 to 1065 cm⁻¹, and number 57. The lowest optical vibration's kinetic energy is 67% O and 27% P, and the highest one's 68% O and 31% P. With the field that a long polar wave brings, the highest frequency in any direction is 1065 cm⁻¹.", "The remaining notes are on the crystal's structure and ground state.", "Another structure of this formula, one from the Materials Project in space group P-1, lies 8 meV per atom below the crystal.", "Against the structure on which the magnetic orders were first compared, the lowest one's relaxation strains the crystal by up to 1.4% and shifts atoms by up to 0.07 Å."]}, "run_times": {"this_property": ["PBEsol+U single point, 4 runs (20 atoms, spin-polarised): from 21 s (20 k-points, light settings) to 54 s (40 k-points) on 4 vCPUs (Intel Xeon), summing to 2.5 min.", "PBEsol+U single point (20 atoms, 352 k-points, spin-polarised): 2.8 min on 16 vCPUs (Intel Xeon).", "PBEsol+U search for the lowest filling of the orbitals, 2 runs (20 atoms, 12 k-points, spin-polarised, light settings): 40 s to 2.5 min each on 4 vCPUs (Intel Xeon).", "PBEsol+U relaxation, 2 runs (20 atoms, spin-polarised): 34 s (144 k-points, 3 steps) and 46 s (72 k-points, 11 steps) on 16 vCPUs (AMD EPYC).", "PBEsol+U single point with band energies, 2 runs (20 atoms, 352 k-points, spin-polarised): 59 s (bands at 58 k-points) and 2.5 min (bands at 390 k-points) on 16 vCPUs.", "PBEsol+U DFPT Γ-point phonons, permittivity and Born charges with their ground state (20 atoms, 144 k-points, spin-polarised): 3.7 h on 32 vCPUs (Intel Xeon).", "PBEsol+U DFPT permittivity and Born charges with their ground state (20 atoms, 576 k-points, spin-polarised): 4.4 h on 32 vCPUs (Intel Xeon).", "Together these used 262 vCPU-hours."]}}